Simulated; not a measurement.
{"formula": "Mg3MnO4", "space_group": "Pmmm", "property": "lattice thermal conductivity", "of": {"temperature_K": 600}, "method": {"name": "the phonons' Boltzmann equation with three-phonon, four-phonon and isotope scattering but none by spins, and wave-like tunnelling between branches, on forces from r²SCAN+U", "program": "The DFT code, phono3py 4.13 and FourPhonon 1.3, with our own scripts for the force constants", "known_error": "In our test of r²SCAN near 300 K on 44 crystals that are bonded in three dimensions, it lay typically 13% above single crystals' measured values and 50% above polycrystals', and one in ten was off by a factor of 2. None of those was a metal or a magnet, or held hydrogen."}, "notes": ["The crystal is taken as perfectly ordered, and any mixing of its elements on one kind of site, as in a solid solution, would usually lower the conductivity, and greatly if their masses differ widely.", "The conductivity is a mean over directions, for the perfect lattice as it is at 0 K, whether or not that survives to this temperature.", "The force constants were fitted to the forces in 68 randomly displaced supercells, with Born charges found by perturbation theory with PBEsol+U, on the crystal as relaxed in that, with a U of 3.9 eV on Mn.", "The forces are those of the antiferromagnetic state that was calculated, at 0 K. Heat that the spins carry is left out, and so is their scattering of phonons. That scattering would lower the lattice's part, above all where the spins are disordered. In our test at 300 K, MnF₂, MnO and MnTe, and NiO and Fe₂O₃ with a U, came out at 0.7 to 1.4 times their measured conductivities, but Cr₂O₃ at 3.4 times.", "The strongest bonds set the cubic forces' share, which says little of a loosely held atom.", "The carriers' medians are weighted by the heat that each mode carries, and that of the free path needn't be the product of the other two. These medians follow whichever modes still carry the heat, so more scattering can raise them.", "Branches are counted from the lowest at each wavevector.", "The phonons' mesh has 1,155 wavevectors, and a listed mode's share of the heat is that of all its equivalent wavevectors together. The modes nearest Γ also stand for the longer waves that the mesh misses, so their shares, and those of the lowest frequencies, depend on the mesh.", "Tunnelling between branches is in the conductivity, and is left out of the shares of the heat and of the medians.", "An element's sites are numbered in the order in which the structure lists them.", "The heat capacity and the diffusivity too are the vibrations' alone.", "Wavevectors q are in the reciprocal axes of the conventional cell.", "The remaining notes are on the crystal's structure and ground state.", "In our tests on oxides of divalent Mn or Ni, the gap in r²SCAN with a U was mostly too narrow, by up to 1.8 eV.", "r²SCAN+U can choose the wrong magnetic order, or give one to a crystal that really has none."], "structure": {"cell": {"a": 3.011, "b": 4.275, "c": 6.062}, "sites": [["Mg", "1a", 0, 0, 0], ["Mg", "2t", 0.5, 0.5, 0.2457], ["Mn", "1c", 0, 0, 0.5], ["O", "1e", 0, 0.5, 0], ["O", "1g", 0, 0.5, 0.5], ["O", "2s", 0.5, 0, 0.2368]], "relaxed_in": "r²SCAN+U (U = 1.7 eV on Mn)", "starting_structure": "a calculated one from the Open Quantum Materials Database"}, "values": {"conductivity_W_per_m_K": 8.8, "conductivity_by_axis_W_per_m_K": {"a": 10, "b": 8.2, "c": 7.9}, "isotopically_pure_conductivity_W_per_m_K": 8.9, "conductivity_in_100_nm_grains_W_per_m_K": 5.9, "conductivity_by_axis_within_one_100_nm_grain_W_per_m_K": {"a": 7.4, "b": 5.2, "c": 5.2}, "frequency_below_which_heat_is_carried_in_100_nm_grains_cm-1": {"50%": 151, "90%": 389}, "percent_of_heat_by_the_lowest_three_branches_in_100_nm_grains": 57, "lattice_thermal_diffusivity_mm2_per_s": 2.2, "isochoric_heat_capacity_MJ_per_m3_K": 3.97, "heat_carriers": {"median_free_path_nm": 24, "median_speed_km_per_s": 5.1, "median_lifetime_ps": 4.6, "percent_of_heat_capacity_that_carries_half_the_heat": 0.45}, "frequency_below_which_heat_is_carried_cm-1": {"50%": 95, "90%": 329}, "percent_of_heat_by_frequency_cm-1": {"0 to 50": 21, "50 to 100": 31, "100 to 150": 15, "150 to 200": 7, "200 to 250": 6, "250 to 300": 8, "300 to 350": 5, "350 to 400": 3, "400 to 450": 3, "over 450": 3}, "percent_of_heat_by_branch": {"1": 16, "2": 41, "3": 15, "4": 4, "5": 4, "6": 2, "7 to 24": 19}, "modes_that_carry_the_most_heat": [{"branch": 2, "at": "q = (0, 1/11, 0)", "equivalent_wavevectors": 2, "frequency_cm-1": 40, "speed_km_per_s": 5.6, "lifetime_ps": 94, "percent_of_heat": 5.8}, {"branch": 2, "at": "q = (1/15, 0, 0)", "equivalent_wavevectors": 2, "frequency_cm-1": 42, "speed_km_per_s": 5.6, "lifetime_ps": 80, "percent_of_heat": 5.3}, {"branch": 2, "at": "q = (0, 0, 1/7)", "equivalent_wavevectors": 2, "frequency_cm-1": 44, "speed_km_per_s": 5.6, "lifetime_ps": 73, "percent_of_heat": 5.1}, {"branch": 1, "at": "q = (0, 1/11, 0)", "equivalent_wavevectors": 2, "frequency_cm-1": 40, "speed_km_per_s": 5.5, "lifetime_ps": 70, "percent_of_heat": 4.2}, {"branch": 2, "at": "q = (1/15, 1/11, 1/7)", "equivalent_wavevectors": 8, "frequency_cm-1": 71, "speed_km_per_s": 5.2, "lifetime_ps": 22, "percent_of_heat": 4.0}, {"branch": 2, "at": "q = (1/15, 0, 1/7)", "equivalent_wavevectors": 4, "frequency_cm-1": 60, "speed_km_per_s": 5.4, "lifetime_ps": 35, "percent_of_heat": 3.7}, {"branch": 1, "at": "q = (1/15, 0, 1/7)", "equivalent_wavevectors": 4, "frequency_cm-1": 59, "speed_km_per_s": 5.2, "lifetime_ps": 33, "percent_of_heat": 3.3}, {"branch": 3, "at": "q = (0, 1/11, 1/7)", "equivalent_wavevectors": 4, "frequency_cm-1": 95, "speed_km_per_s": 8.8, "lifetime_ps": 6.9, "percent_of_heat": 1.9}], "heat_capacity_weighted_anharmonic_linewidth_percent_of_frequency": 3.6, "cubic_forces_at_classical_thermal_displacements_percent_of_harmonic": 19, "four_phonon_percent_of_heat_carrying_phonons_scattering": 14, "tunnelling_percent_of_conductivity": 9}, "ground_state": {"method": "r²SCAN+U", "program": "dft", "energy_above_hull_meV_per_atom": 21, "magnetic_order": "antiferromagnetic"}, "notes_on_the_results": {"notes": ["The conductivity would be 20% higher without four-phonon scattering, and unchanged in the relaxation-time approximation.", "Our own correction for the longest sound waves, which phono3py's mesh samples poorly, gives 15% of the conductivity.", "The grains' walls are taken to scatter every phonon. The conductivity in grains includes 0.75 W/(m K) of tunnelling, which was calculated again with the walls' scattering added to the modes' widths. The values by axis within one grain include tunnelling.", "Tunnelling isn't calculated again for the mean values without four-phonon scattering and with one isotope of each element, but is held at 0.75 W/(m K).", "By the fitted force constants, the lowest optical mode at Γ is 178 cm⁻¹, moving the atoms mostly along a, with 70% of its kinetic energy on Mn, 20% on Mg (11% on Mg2) and 11% on O; and the lowest mode of the waves that double the cell, at q = (0, 0, 1/2), is 117 cm⁻¹, moving the atoms mostly along a, with 73% of its kinetic energy on Mn, 14% on O and 13% on Mg (13% on Mg2). A mode can be low because its atoms are heavy, so these shares needn't show which atom is held most loosely.", "A separate calculation of its harmonic spectrum, by frozen waves, found no imaginary mode at its own wavevectors."]}, "run_times": {"this_property": ["Drawing of randomly displaced supercells: 2 s on 4 vCPUs (AMD EPYC).", "r²SCAN+U single point, 72 runs (spin-polarised): from 9 s (48 atoms, 2×2×2 k-mesh) to 49 s (80 atoms, 12 k-points) on 16 vCPUs (Intel Xeon), summing to 23 min.", "PBEsol+U single point, 2 runs (16 atoms, spin-polarised): 6 s (63 k-points) and 20 s (245 k-points) on 4 vCPUs (Intel Xeon).", "PBEsol+U relaxation (16 atoms, 63 k-points, spin-polarised, 6 steps): 20 s on 4 vCPUs (Intel Xeon).", "PBEsol+U single point with band energies (16 atoms, 245 k-points, bands at 78 k-points, spin-polarised): 11 s on 16 vCPUs (Intel Xeon).", "PBEsol+U single point with band energies (16 atoms, 245 k-points, bands at 21 k-points, spin-polarised): 19 s on 4 vCPUs (Intel Xeon).", "PBEsol+U DFPT permittivity and Born charges with their ground state (16 atoms, 5×5×5 k-mesh, further k-points of its own for the field's response, spin-polarised): 25 s on 16 vCPUs (Intel Xeon).", "phono3py and FourPhonon, phonon Boltzmann transport with three-phonon scattering and randomly sampled four-phonon processes, after a fit of force constants to given forces (8 atoms, 1,155 three-phonon q-points): 3.0 min on 16 vCPUs (AMD EPYC).", "Together these used 7.2 vCPU-hours."]}}